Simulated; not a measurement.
{"formula": "La3Si2O8Cl", "space_group": "C2/c", "property": "barrier to an ion's migration", "of": {"ion": "La", "charge": 3, "mechanism": "vacancy", "path": "the easiest that leads in all three directions"}, "method": {"name": "r²SCAN in a supercell, on paths from nudged elastic bands in the learned potential PET-MAD", "program": "The DFT code, with UPET 0.3.1 and ASE 3.30 for the paths", "known_error": ""}, "notes": ["The barrier is the least energy, above the lowest form of one isolated vacancy, at which the hops that were found join into one network in three directions. The energy to make the vacancy, its binding to other defects, and zero-point motion are left out.", "The supercell has 84 atoms and repeats every 8.9 Å, with the crystal's lattice held. The vacancy is made by removing La³⁺, against a uniform background charge, so no polaron goes with it. A real vacancy may take a lower charge than that.", "The potential's own figures and the size corrections come from structures that the learned potential PET-MAD relaxed and DFT didn't. The potential was trained on r²SCAN, and has no notion of charge.", "Each energy has its own size correction, for the strain between the defect and its periodic copies, which the potential finds in a cell of 252 atoms. By a sum over point charges, the charge's interaction with its copies makes the barrier too high by about 1.2 eV divided by the static permittivity, which wasn't calculated.", "An element's sites are numbered in the order in which the structure lists them.", "The search follows a limited number of forms and hops, and can miss a lower path.", "Fixed settings of the search for hops, unless a run says otherwise: BFGS relaxes the defect's forms to 0.015 eV/Å or for 150 steps, whichever comes first. Each hop is first relaxed halfway along, in up to 5 of the roomiest ways past the atoms in between. Only hops that may bear on a barrier, and a few more, get a band, by one of those ways. Another way gets one only if its middle lies below that band's top, so a lower way can be missed. A band starts with 5 to 9 images between its ends, and has springs of 1 eV/Å² and the improved tangent. FIRE moves it to 0.3 eV/Å or for 25 steps, and then, with its top image climbing and looser limits for the others, to 0.04 eV/Å or for 80 steps. A band that passes a resting place is split there. A top image that hasn't settled is then moved on its own, by BFGS. A hop is given up if its ends relax to other places, if over 0.12 eV/Å is left on its top image, or if an atom jumps over 2.2 Å between images. In a larger cell BFGS relaxes each form and saddle to 0.01 eV/Å or for 110 steps, with a saddle kept from moving along its unstable mode, or along its band if none is found. It counts as lost there if its fastest atom's distance to one of its 4 nearest neighbours changes by over 0.3 Å. Any band still running 120 minutes into the search is stopped, and so is any relaxation at 180 minutes.", "Fixed settings of the denser bands in PET-MAD: up to 12 hops that still have no saddle, and may decide the easiest path or the barrier that was asked for, get such bands from two starts, and keep the lower. Those have 7 to 35 images between their ends, whatever number the run has set, and springs of 5 eV/Å². FIRE moves them whole for up to 250 steps, and only then do their top images climb, by BFGS. They are given up 220 minutes into the search, and in this potential the search's other two limits on time are 180 minutes longer than usual.", "Fixed settings of DFT's correction of a hop: it takes up to 10 quasi-Newton steps, which start from the potential's force constants and move no atom over 0.2 Å. They end once the next is predicted to change the energy by under 0.02 eV, or 0.06 after the last that is allowed, and that change is added. A saddle whose first forces reach 0.15 eV/Å (rms) is also tested by a step off it, if any step is left.", "The remaining notes are on the crystal's structure and ground state.", "The gap in r²SCAN is typically 20 to 30% too narrow, by our tests."], "values": {"barrier_in_all_three_directions_eV": 2.8, "hops_calculated_in_DFT": [{"between": "La1 and La2", "length_Å": 4.77, "saddle_above_the_lowest_form_eV": 2.64}, {"between": "La2 and La2", "length_Å": 5.93, "direction": "along ⟨212⟩", "saddle_above_the_lowest_form_eV": 2.72}, {"between": "La2 and La2", "length_Å": 3.93, "saddle_above_the_lowest_form_eV": 2.8}], "neighbours_of_the_moving_ion": {"at_the_limiting_saddle": "3 O at 2.24 to 2.27 Å, 2 more O at 2.69 Å and 3 Si at 3.00 to 3.11 Å", "nearest_other_atom_there": "O at 3.34 Å", "nearest_O_there_had_they_not_moved": "1.54 to 1.90 Å", "nearest_O_when_it_is_on_its_lattice_site": "8 at 2.47 to 2.88 Å"}, "size_correction_in_the_barrier_eV": -0.12, "by_the_learned_potential_alone": {"barrier_in_all_three_directions_eV": 2.74, "energies_along_the_limiting_hop_without_size_correction_eV": [0.25, 0.47, 1.2, 2.35, 2.86, 2.45, 1.5, 0.58, 0.27], "limiting_hop_bows_by_Å": 0.3}}, "structure": {"cell": {"a": 14.547, "b": 6.53, "c": 8.855, "beta": 98.39}, "sites": [["La", "4e", 0, 0.0676, 0.25], ["La", "8f", 0.1849, 0.3963, 0.67], ["Si", "8f", 0.1583, 0.0557, 0.0265], ["O", "8f", 0.0789, 0.1209, 0.5323], ["O", "8f", 0.145, 0.2354, 0.1467], ["O", "8f", 0.1545, 0.1175, 0.8486], ["O", "8f", 0.2412, 0.4435, 0.4187], ["Cl", "4e", 0, 0.5257, 0.25]], "relaxed_in": "r²SCAN", "starting_structure": "a measured one from the Crystallography Open Database"}, "ground_state": {"method": "r²SCAN", "program": "dft", "energy_above_hull_meV_per_atom": 0, "magnetic_order": "none"}, "notes_on_the_results": {"notes": ["As the potential relaxes it, without DFT, the vacancy is lowest at La1. It is 0.31 eV higher at La2.", "On the potential's vacancy and saddle, r²SCAN found forces of 0.16 eV/Å (rms). Relaxing them in r²SCAN moved atoms by up to 0.15 Å. That took 1 step for the vacancy and 1 step for the saddle.", "Of 12 candidate hops, the potential has a finished band for 8. With no correction for the cell's size, it has the limiting hop's top at 2.86 eV. The lowest hops that this calculation left to the potential are one from La1 to La2, of 4.53 Å, with its top at 2.30 eV; one from La1 to La2, of 4.18 Å, at 2.73 eV; one from La2 to La2, of 4.63 Å in the bc plane, at 3.06 eV. Those with no finished band include one from La2 to La2, of 4.24 Å, whose roughly relaxed middle lies at 4.37 eV.", "The easiest path, which crosses the crystal along c, takes 2.72 eV, by a calculation that rests partly on structures which only the potential relaxed. The search tries no hop longer than 6.3 Å, and the 2.72 eV hop is nearly that long, so it may have missed a lower path.", "In the supercell the potential has 2.38 eV for the saddle that limits its own easiest path, and on the same structures, with no atom moved, a second potential, PET-OMat, has 2.26 eV."]}, "run_times": {"this_property": ["The learned potential PET-MAD, relaxations and nudged elastic bands for a vacancy's hops, then single points of the smaller cell in PET-OMat (83 atoms, at least 8 paths, minima and saddles relaxed again with 251 atoms): 17 min on 16 vCPUs (AMD EPYC).", "The learned potential PET-MAD, finite-difference Hessian to precondition DFT's steps, 4 runs (83 atoms): 67 to 88 s each on 4 vCPUs, summing to 5.2 min.", "r²SCAN single point, 10 runs (83 atoms, 1 k-point, charged cell): 22 to 36 s each on 4 vCPUs (AMD EPYC), summing to 4.7 min.", "Together these used 5.1 vCPU-hours."]}}